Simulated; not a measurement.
{"formula": "PtZn2Ga8", "space_group": "C2/m", "property": "Bader charges", "method": {"name": "r²SCAN, with Bader's analysis of the density", "program": "our DFT code", "known_error": "In our tests on over 100 crystals, our DFT code's and VASP's mean charges of an element differed by 0.01 e in the median, and by about 0.3 e at most, in perchlorates, where our DFT code's match a calculation with all the electrons."}, "notes": ["Sites are numbered by element in the order of the structure's list, and are given only where an element's atoms differ by 0.05 e or more.", "A Bader charge is not an oxidation state: in a salt it's usually smaller, and in an alloy it also counts how the atoms share the space.", "Our own script averages the atoms' charges, and gives any maximum of the density on a bond between two like atoms of a non-metal or metalloid to those atoms.", "Electrons between the atoms, as in an electride, count as an atom's unless the density has a maximum there.", "The values leave out spin–orbit coupling."], "values": {"mean_charges_e": {"Pt": -1.21, "Zn": 0.26, "Ga": 0.09}, "charges_of_unlike_sites_e": {"Ga1": 0.15, "Ga2": 0.04, "Ga3": 0.08}, "mean_basin_volumes_Å3": {"Pt": 21.9, "Zn": 14.9, "Ga": 18.2}}, "structure": {"cell": {"a": 10.55, "b": 8.107, "c": 4.742, "beta": 103.05}, "sites": [["Pt", "2a", 0, 0, 0], ["Zn", "4i", 0.1248, 0, 0.5543], ["Ga", "4i", 0.2484, 0, 0.138], ["Ga", "4i", 0.3729, 0, 0.7054], ["Ga", "8j", 0.0636, 0.2823, 0.7865]], "relaxed_in": "r²SCAN", "starting_structure": "a calculated one from the Alexandria database"}, "ground_state": {"method": "r²SCAN", "program": "our DFT code", "energy_above_hull_meV_per_atom": 93, "magnetic_order": "none"}, "run_times": {"this_property": ["Our DFT code, r²SCAN single point with Bader charges (11 atoms, 432 k-points): 14 s on 16 vCPUs (AMD EPYC)."]}}